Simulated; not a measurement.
{"material": "I4/mcm Zr₂Si(001) on Pnma Pd₃B(110)", "family": "joints between two conductors", "design": {"substrate": "Pd3B", "film": "Zr2Si", "fit": 1}, "method": "One abrupt interface between two stoichiometric slabs in vacuum, at 0 K, with the film strained to the substrate. Each crystal was relaxed beforehand in r²SCAN+rVV10 in VASP. The learned potential PET-MAD ranked its faces and endings, and with D3 chose the arrangement, and but for a ferromagnet set the film's thinning and inner displacements and each slab's far face, which DFT holds as they are. r²SCAN+rVV10 in our DFT code (PAW, 480 eV, dipole correction) relaxed up to 6 Å on each side of the interface, and the same atoms of each slab alone, for up to three pairs of endings. The values are those of the pair with the highest work of separation less what its two cuts cost in the potential.", "check_against_measurements": {"summary": "The works were compared with published values for 30 pairs. The 6 pairs of solid elements, whose values rest on estimated surface energies, were 0.27 J/m² off (root mean square), but the 24 of a metal on a carbide, nitride or boride, mostly measured as liquid drops and then raised by 28% (the median by which the solid metals' calculated surface energies exceed their liquids' measured surface tensions), were 1.3 J/m² too high on average, and their differences hardly beat predicting none (1.15 against 1.26 J/m²). The work functions of 41 faces, nearly all of elements, were 0.31 eV off, and 0.11 eV too low on average. Works between other compounds, and the distance, are unchecked. About a fifth of the library was added after this comparison: most of its magnets, ordered alloys and semimetals, every crystal of over 24 atoms, and those with Pr, Nd or a noble gas.", "properties": {"work of separation": {"bar": "missed, with an error in a change of 1.18 J/m², against a bar of 0.45 and 1.44 for predicting no change", "least_change_taken_as_resolved": "1.45 J/m²"}, "contact potential": {"bar": "missed, with an error in a change of 0.41 eV, against a bar of 0.30 and 0.82 for predicting no change", "least_change_taken_as_resolved": "0.45 eV"}}}, "warnings": ["Nothing tests whether the two crystals would react, or whether this interface could be grown. Other faces, endings or oxygen contents can give very different values."], "caution": "Some of these results are doubtful; see the notes after them.", "substrate": {"formula": "Pd3B", "space_group": "Pnma", "lattice_lengths_A": [5.474, 7.608, 4.852], "face": "(110)", "cells_in_the_ending": 1, "outer_planes_before_relaxing": "PdB, Pd₃ at 0.6 Å, Pd at 0.8 Å, PdB at 1.2 Å", "bare_work_function_eV": 4.96}, "film": {"formula": "Zr2Si", "space_group": "I4/mcm", "lattice_lengths_A": [6.619, 6.619, 5.284], "face": "(001)", "cells_in_the_ending": 1, "outer_planes_before_relaxing": "Zr₄, Si₂ at 1.3 Å, Zr₄ at 2.6 Å", "bare_work_function_eV": 4.02}, "fit": "2 cells of Zr₂Si(001) on 2 of Pd₃B(110), with [1-10] along [1-10], in 90.9 Å² and 156 atoms; the film is strained by +3.7% and +0.1% in the plane and −1.0% along its normal", "values": {"work_of_separation_J_per_m2": 4.24, "shortest_distance_across_A": 2.45, "contact_potential_eV": -0.94}, "standard_errors": {"work_of_separation_J_per_m2": 0.07, "contact_potential_eV": 0.13, "shortest_distance_across_A": 0.04}, "definitions": {"work_of_separation_J_per_m2": "The energy to part the interface into two relaxed slabs, with the film still strained.", "shortest_distance_across_A": "The shortest distance between an atom of the substrate and one of the film.", "contact_potential_eV": "The film's work function less the substrate's, on the bare faces that join.", "standard_errors": "Rough allowances for tied endings, a field in a slab or charge in r²SCAN's bands. They aren't statistical, and leave out the method's own error."}, "search": ["the learned potential PET-MAD, with D3's dispersion, relaxed 96 placings of 9 pairs of endings, and has a work of separation of 4.39 J/m² for this one", "Pd₃B ends, before relaxing and in one cell of its face, in PdB, Pd₃ at 0.6 Å, Pd at 0.8 Å, PdB at 1.2 Å", "Zr₂Si ends, before relaxing and in one cell of its face, in Zr₄, Si₂ at 1.3 Å, Zr₄ at 2.6 Å"], "other_endings": ["in the same DFT with Pd₃B ending in Pd, PdB at 1.0 Å, Pd₃ at 1.5 Å, Pd at 1.8 Å, which ranks 0.00 J/m² behind: contact potential −0.68 eV and work of separation 4.38 J/m²", "in the same DFT with Pd₃B ending in B, Pd₃ at 0.4 Å, Pd at 0.7 Å, PdB at 1.1 Å, which ranks 0.18 J/m² behind: contact potential −0.90 eV and work of separation 4.20 J/m²", "another pair of endings ties with the first, in this ranking or in the potential's alone, so its values could have come first"], "bonding": "shortest distance across 2.45 Å (Zr–B, the film's atom first); contacts within 1.17 times their covalent radii and 0.7 Å of both atoms' shortest: Zr–B 8.8 per nm² at 2.45–2.88 Å, Zr–Pd 27.5 per nm² at 2.48–3.15 Å, Si–Pd 2.2 per nm² at 2.67–2.72 Å", "structure": {"cell_A": [[0.0, 9.373, 0.0], [-9.703, 0.0, 0.0], [0.0, 0.0, 38.4]], "symbols": "Pd B Pd Pd Pd Pd B Pd Pd B Pd Pd Pd Pd B Pd Pd B Pd Pd Pd Pd B Pd Pd B Pd Pd Pd Pd B Pd Pd B Pd Pd Pd Pd B Pd Pd B Pd Pd Pd Pd B Pd Pd B Pd Pd Pd Pd B Pd Pd B Pd Pd Pd Pd B Pd Pd B Pd Pd Pd Pd B Pd Pd B Pd Pd Pd Pd B Pd Pd B Pd Pd Pd Pd B Pd Pd B Pd Pd Pd Pd B Pd Si Si Zr Zr Zr Zr Si Si Zr Zr Zr Zr Si Si Zr Zr Zr Zr Si Si Zr Zr Zr Zr Si Si Zr Zr Zr Zr Si Si Zr Zr Zr Zr Si Si Zr Zr Zr Zr Si Si Zr Zr Zr Zr Si Si Zr Zr Zr Zr Si Si Zr Zr Zr Zr", "substrate_atoms": 96, "positions_from_the_learned_potential_A": [[-3.87, 3.73, 6.51], [-2.71, 2.16, 6.85], [-3.24, 6.48, 6.96], [-0.8, 8.05, 7.1], [-3.24, 0.14, 7.08], [-0.75, 1.64, 7.21], [-0.27, 6.13, 7.61], [-1.47, 4.35, 7.63], [-3.3, 2.29, 8.8], [-4.51, 0.46, 8.77], [-4.05, 4.95, 9.16], [-1.56, 6.51, 9.31], [-3.97, 7.85, 9.3], [-1.63, 0.03, 9.46], [-2.07, 4.48, 9.74], [-0.86, 2.72, 9.95], [-4.0, 0.68, 10.9], [-2.74, 8.28, 11.03], [-3.19, 3.39, 11.38], [-0.85, 4.93, 11.51], [-3.27, 6.26, 11.53], [-0.76, 7.82, 11.69], [-0.31, 2.89, 12.02], [-1.58, 1.12, 12.15], [-3.27, 8.47, 13.11], [-4.54, 6.7, 13.25], [-4.09, 1.77, 13.57], [-1.57, 3.35, 13.72], [-4.0, 4.7, 13.73], [-1.66, 6.2, 13.92], [-2.13, 1.3, 14.2], [-0.87, 8.84, 14.31], [-3.97, 6.87, 15.4], [-2.73, 5.15, 15.49], [-3.2, 0.16, 15.82], [-0.86, 1.72, 15.87], [-3.32, 3.09, 15.85], [-0.77, 4.58, 16.19], [-0.33, 9.03, 16.26], [-1.52, 7.25, 16.63], [-3.2, 5.23, 17.67], [-4.41, 3.43, 17.67], [-3.86, 7.95, 18.19], [-1.42, 0.24, 18.1], [-4.21, 1.31, 18.25], [-2.03, 2.91, 18.2], [-1.71, 7.65, 18.72], [-0.61, 5.68, 18.98], [-8.72, 3.73, 6.51], [-7.56, 2.16, 6.85], [-8.09, 6.48, 6.96], [-5.65, 8.05, 7.1], [-8.09, 0.14, 7.08], [-5.6, 1.64, 7.21], [-5.12, 6.13, 7.61], [-6.32, 4.35, 7.63], [-8.15, 2.29, 8.8], [-9.36, 0.46, 8.77], [-8.9, 4.95, 9.16], [-6.41, 6.51, 9.31], [-8.83, 7.85, 9.3], [-6.48, 0.03, 9.46], [-6.92, 4.48, 9.74], [-5.72, 2.72, 9.95], [-8.85, 0.68, 10.9], [-7.59, 8.28, 11.03], [-8.04, 3.39, 11.38], [-5.7, 4.93, 11.51], [-8.12, 6.26, 11.53], [-5.61, 7.82, 11.69], [-5.17, 2.89, 12.02], [-6.43, 1.12, 12.15], [-8.12, 8.47, 13.11], [-9.39, 6.7, 13.25], [-8.94, 1.77, 13.57], [-6.41, 3.34, 13.77], [-8.86, 4.65, 13.72], [-6.48, 6.24, 13.93], [-6.93, 1.3, 14.21], [-5.71, 8.88, 14.47], [-8.76, 6.84, 15.3], [-7.5, 4.96, 15.33], [-8.06, 0.24, 15.78], [-5.72, 1.76, 15.99], [-8.13, 3.05, 15.94], [-5.57, 4.68, 16.2], [-5.16, 9.16, 16.63], [-6.28, 7.37, 16.85], [-8.05, 5.22, 17.48], [-9.68, 3.85, 18.04], [-8.88, 7.99, 17.82], [-6.75, 0.3, 18.25], [-9.04, 1.91, 18.29], [-6.45, 3.08, 18.35], [-7.35, 6.77, 18.68], [-5.45, 5.66, 18.98], [-5.25, 5.6, 31.89], [-0.39, 5.6, 31.89], [-9.27, 7.94, 30.81], [-1.22, 3.25, 30.81], [-2.82, 6.36, 30.82], [-7.67, 4.84, 30.81], [-0.39, 5.6, 29.47], [-5.25, 5.6, 29.47], [-9.18, 3.25, 28.21], [-1.31, 7.94, 28.21], [-7.67, 6.45, 28.21], [-2.82, 4.74, 28.21], [-5.24, 5.6, 26.89], [-0.39, 5.6, 26.89], [-9.19, 7.94, 25.58], [-1.31, 3.25, 25.58], [-2.82, 6.45, 25.58], [-7.66, 4.75, 25.58], [-0.4, 5.6, 24.28], [-5.26, 5.6, 24.28], [-9.15, 3.27, 22.99], [-1.34, 7.93, 22.99], [-7.69, 6.47, 22.97], [-2.83, 4.72, 22.95], [-5.32, 5.6, 21.62], [-0.42, 5.63, 21.62], [-9.33, 8.0, 20.37], [-1.08, 3.2, 20.5], [-2.94, 6.34, 20.39], [-7.75, 4.81, 20.32], [-0.4, 0.91, 31.89], [-5.24, 0.91, 31.89], [-4.42, 3.25, 30.81], [-6.07, 7.94, 30.81], [-7.67, 1.67, 30.82], [-2.82, 0.15, 30.81], [-5.25, 0.91, 29.47], [-0.39, 0.91, 29.47], [-4.33, 7.94, 28.21], [-6.16, 3.25, 28.21], [-2.82, 1.77, 28.21], [-7.67, 0.06, 28.21], [-0.39, 0.91, 26.89], [-5.24, 0.91, 26.89], [-4.34, 3.26, 25.58], [-6.16, 7.93, 25.58], [-7.68, 1.76, 25.58], [-2.81, 0.06, 25.58], [-5.23, 0.91, 24.28], [-0.39, 0.9, 24.28], [-4.33, 7.93, 22.97], [-6.16, 3.27, 22.98], [-2.8, 1.79, 23.0], [-7.65, 0.03, 22.99], [-0.38, 0.88, 21.77], [-5.19, 0.93, 21.75], [-4.4, 3.24, 20.34], [-6.01, 8.05, 20.29], [-7.58, 1.7, 20.52], [-2.82, 0.09, 20.42]], "relaxed_positions_A": [[-3.87, 3.73, 6.51], [-2.71, 2.16, 6.85], [-3.24, 6.48, 6.96], [-0.8, 8.05, 7.1], [-3.24, 0.14, 7.08], [-0.75, 1.64, 7.21], [-0.27, 6.13, 7.61], [-1.47, 4.35, 7.63], [-3.3, 2.29, 8.8], [-4.51, 0.46, 8.77], [-4.05, 4.95, 9.16], [-1.56, 6.51, 9.31], [-3.97, 7.85, 9.3], [-1.63, 0.03, 9.46], [-2.07, 4.48, 9.74], [-0.86, 2.72, 9.95], [-4.0, 0.68, 10.9], [-2.74, 8.28, 11.03], [-3.19, 3.39, 11.38], [-0.85, 4.93, 11.51], [-3.27, 6.26, 11.53], [-0.76, 7.82, 11.69], [-0.31, 2.89, 12.02], [-1.58, 1.12, 12.15], [-3.27, 8.47, 13.11], [-4.54, 6.7, 13.25], [-4.09, 1.77, 13.57], [-1.59, 3.34, 13.72], [-4.02, 4.69, 13.75], [-1.66, 6.2, 13.91], [-2.13, 1.28, 14.2], [-0.86, 8.85, 14.32], [-3.97, 6.87, 15.39], [-2.72, 5.11, 15.46], [-3.19, 0.15, 15.81], [-0.86, 1.72, 15.87], [-3.34, 3.08, 15.89], [-0.76, 4.59, 16.18], [-0.33, 9.05, 16.27], [-1.52, 7.25, 16.62], [-3.19, 5.24, 17.67], [-4.44, 3.46, 17.71], [-3.86, 7.94, 18.19], [-1.47, 0.23, 18.09], [-4.16, 1.35, 18.22], [-1.96, 2.94, 18.2], [-1.75, 7.63, 18.71], [-0.62, 5.67, 18.94], [-8.72, 3.73, 6.51], [-7.56, 2.16, 6.85], [-8.09, 6.48, 6.96], [-5.65, 8.05, 7.1], [-8.09, 0.14, 7.08], [-5.6, 1.64, 7.21], [-5.12, 6.13, 7.61], [-6.32, 4.35, 7.63], [-8.15, 2.29, 8.8], [-9.36, 0.46, 8.77], [-8.9, 4.95, 9.16], [-6.41, 6.51, 9.31], [-8.83, 7.85, 9.3], [-6.48, 0.03, 9.46], [-6.92, 4.48, 9.74], [-5.72, 2.72, 9.95], [-8.85, 0.68, 10.9], [-7.59, 8.28, 11.03], [-8.04, 3.39, 11.38], [-5.7, 4.93, 11.51], [-8.12, 6.26, 11.53], [-5.61, 7.82, 11.69], [-5.17, 2.89, 12.02], [-6.43, 1.12, 12.15], [-8.12, 8.47, 13.11], [-9.39, 6.7, 13.25], [-8.94, 1.77, 13.57], [-6.44, 3.33, 13.76], [-8.88, 4.66, 13.75], [-6.48, 6.23, 13.93], [-6.95, 1.28, 14.22], [-5.7, 8.86, 14.46], [-8.77, 6.85, 15.3], [-7.5, 4.96, 15.34], [-8.05, 0.23, 15.8], [-5.72, 1.73, 15.96], [-8.14, 3.05, 15.97], [-5.57, 4.68, 16.2], [-5.15, 9.14, 16.61], [-6.27, 7.35, 16.87], [-8.05, 5.25, 17.49], [-9.57, 3.81, 18.01], [-8.9, 7.97, 17.83], [-6.72, 0.26, 18.28], [-9.04, 1.84, 18.31], [-6.49, 3.05, 18.33], [-7.37, 6.78, 18.74], [-5.46, 5.63, 18.97], [-5.23, 5.58, 31.94], [-0.38, 5.58, 31.94], [-9.26, 7.92, 30.86], [-1.21, 3.24, 30.86], [-2.81, 6.34, 30.87], [-7.66, 4.82, 30.86], [-0.38, 5.58, 29.52], [-5.23, 5.58, 29.52], [-9.16, 3.24, 28.26], [-1.3, 7.92, 28.26], [-7.66, 6.44, 28.26], [-2.8, 4.73, 28.26], [-5.23, 5.58, 26.94], [-0.38, 5.58, 26.94], [-9.17, 7.93, 25.63], [-1.29, 3.23, 25.63], [-2.81, 6.43, 25.63], [-7.65, 4.73, 25.63], [-0.39, 5.58, 24.35], [-5.24, 5.59, 24.34], [-9.16, 3.25, 23.02], [-1.3, 7.91, 23.04], [-7.68, 6.44, 23.02], [-2.82, 4.73, 23.0], [-5.32, 5.59, 21.64], [-0.41, 5.61, 21.65], [-9.27, 7.97, 20.39], [-1.13, 3.19, 20.52], [-2.92, 6.34, 20.44], [-7.74, 4.78, 20.34], [-0.38, 0.9, 31.94], [-5.23, 0.89, 31.94], [-4.4, 3.24, 30.86], [-6.06, 7.92, 30.86], [-7.66, 1.66, 30.87], [-2.81, 0.14, 30.86], [-5.23, 0.9, 29.52], [-0.38, 0.9, 29.52], [-4.31, 7.92, 28.26], [-6.15, 3.24, 28.26], [-2.81, 1.75, 28.26], [-7.65, 0.04, 28.26], [-0.38, 0.9, 26.94], [-5.23, 0.89, 26.94], [-4.32, 3.24, 25.63], [-6.14, 7.92, 25.63], [-7.66, 1.74, 25.63], [-2.8, 0.05, 25.63], [-5.22, 0.9, 24.33], [-0.37, 0.89, 24.33], [-4.32, 7.92, 23.0], [-6.14, 3.26, 23.01], [-2.78, 1.75, 23.03], [-7.64, 0.03, 23.02], [-0.37, 0.86, 21.77], [-5.18, 0.93, 21.78], [-4.37, 3.22, 20.36], [-5.98, 8.03, 20.32], [-7.55, 1.68, 20.53], [-2.81, 0.06, 20.45]], "largest_force_eV_per_A": 0.018}, "notes_on_the_results": {"known_limit": "The crystals have begun to react or mix, which the values include, where atoms have lost at least half of their shortest bonds to their own crystal and are bonded to the other: 1 Pd of Pd₃B (from B to Zr). Where a line on other endings gives only their values, their warnings weren't printed. Such an ending may have a field, charge in its bands, next to no gap or rearranged atoms, as about half of those in a test of junctions did."}, "run_times": ["structure search with the learned potential PET-MAD and D3 (156 atoms): 915 s on 16 vCPUs (AMD EPYC).", "r²SCAN+rVV10 relaxation of a slab in our DFT code, 7 runs (60 to 156 atoms): 34 to 375 s each on 16 vCPUs (AMD EPYC, Intel Xeon).", "r²SCAN+rVV10 single point of a slab in our DFT code, 7 runs (60 to 156 atoms): 37 to 805 s each on 16 vCPUs (AMD EPYC, Intel Xeon)."]}